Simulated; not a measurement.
{"formula": "Tl2TiCl5", "space_group": "Pmmm", "property": "refractive index and optical absorption", "method": {"name": "r²SCAN+U+rVV10 by independent particles, moved to HSE06's gap, without excitons, local fields, phonons or spin–orbit coupling", "program": "dft", "known_error": "We have no test on magnets, and in our tests on 54 other crystals with direct gaps over 1.2 eV, it missed the refractive index measured below the gap by 3% on average."}, "notes": ["In a magnet one shift for all transitions is crude, and those within an ion's own shell, which colour many such crystals, are missing. If p, d or f levels of Tl form a band edge, spin–orbit coupling mixes them, which can brighten a weak or forbidden transition, though not one that parity forbids.", "The onsets share the error of HSE06's gap. In our tests on 44 magnetic insulators of 3d metals, HSE06 missed the measured gap, mostly an edge of absorption, by 0.7 eV on average, and was usually too wide.", "The remaining notes are on the crystal's structure and ground state.", "In our tests on five chlorides and bromides, the gap in r²SCAN with a U was up to 1.5 eV too narrow.", "r²SCAN+U+rVV10 can choose the wrong magnetic order, or give one to a crystal that really has none.", "A U can give moments to a compound with one d electron that really has none, as it does the metal SrVO₃, and VO₂, whose ions really pair.", "With a U, an order of the d orbitals can distort a crystal far more than it really does."], "structure": {"cell": {"a": 4.826, "b": 6.893, "c": 6.955}, "sites": [["Tl", "1a", 0, 0, 0], ["Tl", "1g", 0, 0.5, 0.5], ["Ti", "1d", 0.5, 0, 0.5], ["Cl", "1c", 0, 0, 0.5], ["Cl", "4v", 0.5, 0.2448, 0.2533]], "relaxed_in": "r²SCAN+U+rVV10 (U = 1.4 eV on Ti)", "starting_structure": "a calculated one, made by putting other elements into a structure from the Materials Project or the Crystallography Open Database and relaxing it with the learned potential PET-OMat"}, "values": {"refractive_index_at_long_wavelengths": 1.94, "electronic_permittivity": 3.77, "refractive_index_at_589_nm": 2.0, "refractive_index_at_589_nm_by_polarisation": {"along a": 2.01, "along b": 2.0, "along c": 1.99}, "birefringence_at_long_wavelengths": 0.017, "birefringence_at_589_nm": 0.018, "abbe_number": null, "onset_of_direct_absorption_at_1_per_μm_eV": 4.12, "onset_above_band_gap_eV": 1.54, "onset_of_direct_absorption_at_10_per_μm_eV": 4.41, "direct_absorption_at_589_nm_per_μm": 0, "efficiency_of_an_ideal_solar_cell_0.5_μm_thick_by_direct_absorption_percent": 0.2}, "ground_state": {"method": "r²SCAN+U+rVV10", "program": "dft", "energy_above_hull_meV_per_atom": 35, "magnetic_order": "antiferromagnetic"}, "notes_on_the_results": {"notes": ["Every transition is moved up by 0.87 eV, which makes the least direct gap 2.59 eV, as in HSE06. That is also its band gap, to within 0.02 eV.", "The transition across r²SCAN+U+rVV10's least direct gap is forbidden or nearly so: its Kane energy 2|p|²/m is under 0.01 eV. The first transition at that point whose mean Kane energy is 1 eV or more lies 2.48 eV higher.", "Direct absorption that is under 1 per μm, but can still matter in a thick piece, begins at the least direct gap of 2.59 eV.", "The polarisations' onsets lie close together: their spread, from where one reaches 1 per μm to where all do, is 0.07 eV.", "Up to 10 eV, the mean ε₂, smoothed by 0.1 eV, has peaks of 1.7 at 4.5 eV, 2.3 at 5.1 eV, 6.5 at 6.7 eV and 6.5 at 7.2 eV.", "The mean index rises by 0.0458 from 656 to 486 nm, for an Abbe number of 21.9, which doesn't count, since the crystal absorbs at or near those wavelengths.", "Sunlight (AM1.5G) offers 5.4 mA/cm² above the band gap of 2.57 eV, of which a film 500 nm thick on a mirror, with no reflection at its front, absorbs 0.1. With only the radiative loss of a perfect absorber with that gap, a film's efficiency would be 0.2%.", "The remaining notes are on the crystal's structure and ground state.", "The crystal's structure is within 0.1 Å of space group P4/mmm.", "The crystal's relaxation began in space group P4/mmm with 8 atoms in the primitive cell, and didn't keep that symmetry."]}, "run_times": {"this_property": ["HSE06 single point with band energies (16 atoms, 3×3×3 k-mesh, bands at 4 k-points, spin-polarised): 43 s on 16 vCPUs (Intel Xeon).", "r²SCAN+U+rVV10 single point with independent-particle optics (16 atoms, 105 k-points, 165 bands, k·p interpolation between the k-points, spin-polarised): 36 s on 16 vCPUs (AMD EPYC).", "r²SCAN+U+rVV10 single point with independent-particle optics (16 atoms, 105 k-points, 1 k-point for the optics, 40 empty bands, spin-polarised): 17 s on 16 vCPUs (AMD EPYC).", "Together these used 26 vCPU-minutes."]}}